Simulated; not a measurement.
{"formula": "RbTlTe2Se4", "space_group": "I-42m", "property": "relaxed structure and formation energy", "method": {"name": "r²SCAN+rVV10", "program": "dft"}, "notes": ["A learned potential took the relaxation's first steps, and DFT finished it. No distortion of lower symmetry was looked for, except any that an order of spins or orbitals brings, so the crystal may be unstable against one.", "The values with spin–orbit coupling rest on a further run, with no atom moved. All the others leave it out.", "The hull is built from a list of measured and predicted phases of these elements, in the same method. Most of those were relaxed by a learned potential and then loosely by DFT, which in a few left the potential's cell as it was.", "Without spin–orbit coupling, which lowers free atoms of Tl, Pb, Bi and Po, the cohesive energy is too high.", "The states at the Fermi level are averaged over about 0.1 eV.", "The formation energy is relative to bcc Rb, hcp Tl, trigonal Te and trigonal Se.", "Our list of phases has no other structure of this formula, so none was compared."], "structure": {"cell": {"a": 7.622, "c": 8.525}, "sites": [["Rb", "2a", 0, 0, 0], ["Tl", "2b", 0, 0, 0.5], ["Te", "4d", 0, 0.5, 0.25], ["Se", "8i", 0.2103, 0.2103, 0.3237]], "relaxed_in": "r²SCAN+rVV10", "before_relaxation": {"source": "a calculated one from the Alexandria database", "space_group": "I-42m", "cell": {"a": 7.637, "c": 9.275}, "sites": [["Rb", "2a", 0, 0, 0], ["Tl", "2b", 0, 0, 0.5], ["Te", "4d", 0, 0.5, 0.25], ["Se", "8i", 0.21, 0.21, 0.327]]}}, "values": {"formation_energy_eV_per_atom": -0.362, "energy_above_hull_meV_per_atom": 70, "cohesive_energy_eV_per_atom": 2.74, "band_gap_eV": 0.0, "states_at_fermi_level_per_eV_per_atom": 0.25, "unenhanced_sommerfeld_coefficient_mJ_per_K2_per_mol_of_atoms": 0.59, "density_g_per_cm3": 5.77, "volume_Å3_per_atom": 30.95, "magnetic_order": "none", "formation_energy_with_spin_orbit_eV_per_atom": -0.361, "band_gap_with_spin_orbit_eV": 0.0, "states_at_fermi_level_with_spin_orbit_per_eV_per_atom": 0.26, "dimensions_of_bonding": 3, "is_polar": false, "nearest_neighbours_Å": {"Tl–Se": 2.72, "Te–Se": 2.8, "Rb–Se": 3.47}, "neighbours": {"Rb": "8 Se (4 at 3.47 and 4 at 3.57 Å) [RbSe₈ triangular dodecahedron]", "Tl": "4 Se at 2.72 Å [TlSe₄ tetrahedron]", "Te": "4 Se at 2.80 Å", "Se": "1 Tl at 2.72 Å, 2 Te at 2.80 Å and 2 Rb at 3.47 and 3.57 Å"}, "lowest_mixture_of_other_formulas": [{"formula": "Rb2TeSe4", "space_group": "C2/m", "share_of_atoms": 0.438, "formation_energy_eV_per_atom": -0.749, "structure_is_from": "the Materials Project"}, {"formula": "Tl2TeSe3", "space_group": "P-1", "share_of_atoms": 0.375, "formation_energy_eV_per_atom": -0.27, "structure_is_by_analogy": true}, {"formula": "Te2Se", "space_group": "C2", "share_of_atoms": 0.188, "formation_energy_eV_per_atom": -0.019, "structure_is_from": "our own calculations"}], "energy_above_that_mixture_meV_per_atom": 70}, "notes_on_the_results": {"notes": ["Through its 4 Se, Tl shares corners with 8 Te. Through its 4 Se, Te shares corners with 4 Tl and 4 Te (Te–Se–Te 148°). That count leaves out Rb.", "No lower state came from starting with parallel or opposed spins.", "It has no gap, as the valence and conduction bands overlap, by at least 0.57 eV.", "With spin–orbit coupling it has no gap, as the valence and conduction bands overlap by at least 0.35 eV. Without it there is none, as they overlap by at least 0.57 eV. The two overlaps come from different k-points, so a change in them needn't all be the coupling's."], "on_the_method": {"known_error": "On compounds with a large volume per atom in our tests, it missed measured formation enthalpies by 0.06 eV per atom and volumes by 1.7% on average. Its competing phases and elements may have used any of our builds. Put on one zero, their energies agreed within 0.13 meV per atom in nine of ten, but about one magnetic run in fifty ended in another state."}}, "run_times": {"relaxation_and_ground_state": ["The learned potential PET-MAD, first guess at the structure, which DFT may not use (8 atoms): 13 s on 4 vCPUs (AMD EPYC).", "r²SCAN+rVV10 single point, 7 runs (8 atoms): from 14 s (128 k-points, light settings) to 41 s (5×5×5 k-mesh, spin-polarised, light settings) on 4 vCPUs (Intel Xeon), summing to 2.7 min.", "r²SCAN+rVV10 single point, 3 runs (16 atoms, 64 k-points, spin-polarised, light settings): 16 to 21 s each on 16 vCPUs (Intel Xeon), summing to 54 s.", "r²SCAN+rVV10 relaxation (8 atoms, 192 k-points, 7 steps): 11 s on 16 vCPUs (Intel Xeon).", "r²SCAN+rVV10 single point with band energies, 2 runs (8 atoms, 192 k-points): 23 s (bands at 94 k-points) and 30 s (bands at 269 k-points) on 16 vCPUs (Intel Xeon).", "r²SCAN+rVV10 single point with band energies, 2 runs (8 atoms, 192 k-points): 16 s (bands at 8 k-points) and 20 s (bands at 21 k-points) on 4 vCPUs (Intel Xeon).", "r²SCAN+rVV10 single point with density of states (8 atoms, 5×5×5 k-mesh, 10×10×10 k-mesh for the density of states): 12 s on 16 vCPUs (Intel Xeon).", "r²SCAN+rVV10+SOC single point with density of states (8 atoms, 5×5×5 k-mesh, 10×10×10 k-mesh for the density of states): 52 s on 16 vCPUs (Intel Xeon).", "r²SCAN+rVV10+SOC single point with band energies (8 atoms, 5×5×5 k-mesh, bands at 10 k-points): 21 s on 16 vCPUs (Intel Xeon).", "Together these used 68 vCPU-minutes."]}}